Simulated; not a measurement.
{"formula": "Ta3V3Ir2", "space_group": "R32", "property": "relaxed structure and formation energy", "method": {"name": "r²SCAN", "program": "our DFT code", "known_error": "On alloys and other crystals with few anions or none in our tests, it missed measured formation enthalpies by 0.05 eV per atom and volumes by 1.5% on average. Its competing phases and elements may have used any of our builds. Put on one zero, their energies agreed within 0.13 meV per atom in nine of ten, but about one magnetic run in fifty ended in another state."}, "notes": ["A learned potential took the relaxation's first steps, and DFT finished it. No distortion of lower symmetry was looked for, except any that an order of spins or orbitals brings, so the crystal may be unstable against one.", "The values with spin–orbit coupling rest on a further run, with no atom moved. All the others leave it out. In our tests on six compounds, our DFT code and VASP differed by 0.01 eV per atom on average in the coupling's effect on the formation energy.", "The hull is built from a list of measured and predicted phases of these elements, in the same method. Most of those were relaxed by a learned potential and then loosely by DFT, which in a few left the potential's cell as it was.", "In our tests the cohesive energies of 22 transition metals missed by 0.4 eV per atom on average, and a compound carries its elements' errors in proportion.", "The states at the Fermi level are averaged over about 0.1 eV.", "The formation energy is relative to bcc Ta, bcc V and fcc Ir.", "Our list of phases has no other structure of this formula, so none was compared."], "structure": {"cell": {"a": 7.01, "c": 8.614}, "sites": [["Ta", "9d", 0.7471, 0, 0], ["V", "9e", 0.2468, 0, 0.5], ["Ir", "6c", 0, 0, 0.2521]], "relaxed_in": "r²SCAN", "before_relaxation": {"source": "a calculated one from the Open Quantum Materials Database", "space_group": "R32", "cell": {"a": 7.033, "c": 8.644}, "sites": [["Ta", "9d", 0.7471, 0, 0], ["V", "9e", 0.247, 0, 0.5], ["Ir", "6c", 0, 0, 0.2523]]}}, "values": {"formation_energy_eV_per_atom": -0.526, "energy_above_hull_meV_per_atom": 26, "cohesive_energy_eV_per_atom": 7.04, "band_gap_eV": 0.0, "states_at_fermi_level_per_eV_per_atom": 0.43, "unenhanced_sommerfeld_coefficient_mJ_per_K2_per_mol_of_atoms": 1.02, "density_g_per_cm3": 14.68, "volume_Å3_per_atom": 15.27, "magnetic_order": "none", "formation_energy_with_spin_orbit_eV_per_atom": -0.546, "band_gap_with_spin_orbit_eV": 0.0, "states_at_fermi_level_with_spin_orbit_per_eV_per_atom": 0.43, "dimensions_of_bonding": 3, "is_polar": false, "nearest_neighbours_Å": {"Ta–V": 2.48, "V–Ir": 2.75}, "neighbours": {"Ta": "6 V (2 at 2.48, 2 at 3.01 and 2 at 3.06 Å), 4 Ir (2 at 2.75 and 2 at 2.80 Å) and 4 Ta (2 at 3.03 and 2 at 3.07 Å)", "V": "6 Ta (2 at 2.48, 2 at 3.01 and 2 at 3.06 Å), 4 Ir (2 at 2.75 and 2 at 2.79 Å) and 4 V (2 at 3.00 and 2 at 3.06 Å)", "Ir": "6 V (3 at 2.75 and 3 at 2.79 Å) and 6 Ta (3 at 2.75 and 3 at 2.80 Å) [icosahedron]"}, "lowest_mixture_of_other_formulas": [{"formula": "Ta3Ir", "space_group": "Pm-3n", "share_of_atoms": 0.5, "formation_energy_eV_per_atom": -0.542, "structure_is_by_analogy": true}, {"formula": "V3Ir", "space_group": "Pm-3n", "share_of_atoms": 0.5, "formation_energy_eV_per_atom": -0.563, "structure_is_from": "the Materials Project"}], "energy_above_that_mixture_meV_per_atom": 26}, "notes_on_the_results": {"notes": ["No lower state came from starting with parallel or opposed spins."]}, "run_times": {"relaxation_and_ground_state": ["The learned potential PET-OMat, first guess at the structure, which DFT may not use (8 atoms): 10 s on 4 vCPUs (AMD EPYC).", "Our DFT code, r²SCAN single point, 8 runs: from 11 s (8 atoms, 256 k-points, light settings) to 37 s (16 atoms, 128 k-points, spin-polarised, light settings) on 4 vCPUs (AMD EPYC), summing to 3.0 min.", "Our DFT code, r²SCAN single point, 3 runs (16 atoms, 128 k-points, spin-polarised, light settings): 24 to 38 s each on 16 vCPUs (AMD EPYC), summing to 86 s.", "Our DFT code, r²SCAN relaxation (8 atoms, 500 k-points, 4 steps): 10 s on 16 vCPUs (AMD EPYC).", "Our DFT code, r²SCAN single point with band energies (8 atoms, 500 k-points, bands at 213 k-points): 12 s on 16 vCPUs (AMD EPYC).", "Our DFT code, r²SCAN single point with density of states (8 atoms, 128 k-points, 1,024-point k-mesh for the density of states): 24 s on 4 vCPUs (AMD EPYC).", "Our DFT code, r²SCAN+SOC single point with density of states (8 atoms, 128 k-points, 1,024-point k-mesh for the density of states): 23 s on 16 vCPUs (AMD EPYC).", "Together these used 49 vCPU-minutes."]}}